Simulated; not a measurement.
{"formula": "SrAg2MgF6", "space_group": "P2_1/c", "property": "phonon spectrum", "method": {"name": "harmonic phonons by finite displacements in r²SCAN", "program": "Our DFT code for the forces and phonopy 4.13 for the interpolation, with our own scripts for the force constants and sums", "known_error": "In our tests of r²SCAN, 11 of 136 crystals with a measured structure had an imaginary mode, and in 7 crystals whose lowest mode was at 20i to 73i cm⁻¹, VASP's lay within 9 cm⁻¹ of it."}, "notes": ["The force constants are from frozen waves at 8 distinct wavevectors, on a superlattice that is at least 11 Å across.", "The LO–TO splitting is from Born charges and ε∞ found by perturbation theory in our DFT code with r²SCAN.", "The optical frequencies at Γ are without the shift of the longitudinal modes.", "The zone's boundary is listed only where a wave doubles the cell.", "The dispersion's lines are in the reciprocal axes of the conventional cell, and run from Γ up to the wave that doubles the primitive cell. A point with * is interpolated, which is least sure for the lowest branches, and can make a real mode imaginary. At ζ = 0 the longitudinal modes have their shift for that direction.", "A negative frequency is an imaginary one.", "Wavevectors q are in the reciprocal axes of the conventional cell.", "The remaining notes are on the crystal's structure and ground state.", "r²SCAN puts Cu's and Ag's filled d levels too high, so such a compound's gap is typically 1 to 2 eV too narrow, and can close."], "caution": "Some of these results are doubtful; see the notes after them.", "structure": {"cell": {"a": 5.778, "b": 5.971, "c": 10.028, "beta": 124.09}, "sites": [["Ag", "4e", 0.2703, 0.0556, 0.7509], ["Sr", "2a", 0, 0, 0], ["Mg", "2d", 0.5, 0, 0.5], ["F", "4e", 0.1578, 0.0559, 0.2779], ["F", "4e", 0.2839, 0.6774, 0.0599], ["F", "4e", 0.4027, 0.2238, 0.0712]], "relaxed_in": "r²SCAN", "starting_structure": "a calculated one from the Alexandria database"}, "values": {"has_imaginary_modes": null, "highest_frequency_cm-1": 511, "optical_frequencies_at_gamma_cm-1": [49, 53, 56, 58, 61, 62, 69, 72, 78, 83, 87, 87, 89, 98, 99, 101, 107, 120, 124, 127, 129, 131, 148, 162, 180, 181, 184, 195, 201, 212, 217, 228, 230, 240, 258, 259, 272, 274, 299, 300, 312, 314, 322, 323, 325, 337, 344, 347, 369, 393, 411, 416, 419, 436, 438, 460, 464], "highest_longitudinal_frequency_at_gamma_cm-1": 511, "frequencies_at_zone_boundary_cm-1": {"q = (1/2, 0, 0)": [-7, 19, 30, 37, 53, 58, 59, 62, 67, 67, 72, 79, 81, 86, 91, 106, 107, 119, 119, 119, 132, 136, 136, 143, 148, 150, 156, 181, 192, 196, 197, 198, 206, 207, 231, 239, 246, 247, 247, 256, 288, 298, 302, 308, 308, 312, 324, 326, 340, 342, 342, 346, 406, 411, 424, 433, 438, 439, 487, 499], "q = (0, 1/2, 1/2)": [17, 17, 48, 48, 49, 49, 54, 54, 61, 61, 80, 80, 86, 86, 110, 110, 112, 112, 124, 124, 133, 133, 138, 138, 145, 145, 178, 178, 194, 194, 196, 196, 209, 209, 236, 236, 252, 252, 254, 254, 295, 295, 304, 304, 312, 312, 322, 322, 326, 326, 348, 348, 405, 405, 440, 440, 440, 440, 490, 490], "q = (0, 0, 1/2)": [29, 29, 39, 39, 47, 47, 64, 64, 68, 68, 80, 80, 82, 82, 90, 90, 104, 104, 109, 109, 114, 114, 139, 139, 146, 146, 173, 173, 192, 192, 204, 204, 211, 211, 238, 238, 243, 243, 260, 260, 292, 292, 310, 310, 318, 318, 326, 326, 340, 340, 349, 349, 416, 416, 438, 438, 442, 442, 470, 470], "q = (1/2, 1/2, 0)": [33, 33, 46, 46, 53, 53, 58, 58, 64, 64, 77, 77, 88, 88, 96, 96, 102, 102, 109, 109, 134, 134, 138, 138, 152, 152, 170, 170, 182, 182, 204, 204, 208, 208, 237, 237, 243, 243, 261, 261, 276, 276, 298, 298, 322, 322, 333, 333, 349, 349, 374, 374, 414, 414, 425, 425, 439, 439, 464, 464], "q = (1/2, 0, 1/2)": [35, 35, 44, 44, 50, 50, 59, 59, 62, 62, 65, 65, 84, 84, 98, 98, 99, 99, 128, 128, 130, 130, 137, 137, 146, 146, 174, 174, 193, 193, 200, 200, 204, 204, 231, 231, 242, 242, 271, 271, 278, 278, 296, 296, 321, 321, 337, 337, 344, 344, 351, 351, 402, 402, 424, 424, 438, 438, 493, 493], "q = (0, 1/2, 0)": [40, 40, 46, 46, 49, 49, 62, 62, 66, 66, 70, 70, 84, 84, 95, 95, 114, 114, 123, 123, 127, 127, 140, 140, 145, 145, 175, 175, 187, 187, 198, 198, 211, 211, 235, 235, 254, 254, 267, 267, 270, 270, 310, 310, 322, 322, 325, 325, 338, 338, 349, 349, 402, 402, 432, 432, 443, 443, 489, 489], "q = (1/2, 1/2, 1/2)": [40, 40, 46, 46, 49, 49, 64, 64, 68, 68, 74, 74, 90, 90, 96, 96, 99, 99, 104, 104, 118, 118, 130, 130, 154, 154, 175, 175, 183, 183, 201, 201, 219, 219, 226, 226, 241, 241, 248, 248, 302, 302, 308, 308, 312, 312, 330, 330, 358, 358, 382, 382, 399, 399, 426, 426, 435, 435, 466, 466]}, "dispersion_cm-1": {"(ζ, 0, 0)": {"ζ = 0": [0, 0, 0, 49, 53, 56, 58, 61, 64, 71, 72, 78, 83, 87, 89, 90, 98, 99, 106, 107, 120, 124, 127, 131, 142, 150, 162, 180, 181, 184, 201, 203, 217, 228, 230, 240, 243, 258, 259, 272, 275, 299, 312, 314, 317, 322, 325, 329, 337, 344, 347, 369, 404, 411, 419, 436, 438, 438, 464, 494], "ζ = 1/4*": [20, 29, 38, 40, 49, 54, 59, 66, 66, 67, 73, 80, 82, 88, 88, 94, 104, 107, 109, 115, 120, 127, 131, 140, 143, 156, 168, 169, 185, 186, 201, 203, 211, 224, 230, 239, 240, 254, 258, 266, 285, 293, 299, 306, 313, 324, 331, 333, 336, 345, 345, 350, 407, 410, 421, 435, 437, 440, 483, 491], "ζ = 1/2": [-7, 19, 30, 37, 53, 58, 59, 62, 67, 67, 72, 79, 81, 86, 91, 106, 107, 119, 119, 119, 132, 136, 136, 143, 148, 150, 156, 181, 192, 196, 197, 198, 206, 207, 231, 239, 246, 247, 247, 256, 288, 298, 302, 308, 308, 312, 324, 326, 340, 342, 342, 346, 406, 411, 424, 433, 438, 439, 487, 499]}, "(0, ζ, 0)": {"ζ = 0": [0, 0, 0, 49, 53, 56, 61, 62, 62, 69, 72, 78, 83, 87, 87, 89, 98, 99, 101, 107, 120, 124, 129, 129, 131, 148, 180, 181, 184, 187, 195, 202, 212, 220, 228, 240, 258, 259, 266, 272, 274, 300, 310, 312, 314, 322, 323, 326, 337, 344, 347, 369, 393, 413, 416, 436, 438, 452, 460, 504], "ζ = 1/4*": [26, 32, 45, 48, 51, 56, 57, 58, 64, 68, 68, 78, 86, 87, 91, 94, 103, 105, 108, 114, 119, 120, 133, 133, 142, 153, 176, 179, 182, 188, 199, 200, 208, 220, 230, 246, 249, 258, 261, 267, 279, 286, 306, 313, 314, 320, 326, 328, 341, 342, 348, 357, 396, 410, 425, 435, 436, 450, 471, 500], "ζ = 1/2": [40, 40, 46, 46, 49, 49, 62, 62, 66, 66, 70, 70, 84, 84, 95, 95, 114, 114, 123, 123, 127, 127, 140, 140, 145, 145, 175, 175, 187, 187, 198, 198, 211, 211, 235, 235, 254, 254, 267, 267, 270, 270, 310, 310, 322, 322, 325, 325, 338, 338, 349, 349, 402, 402, 432, 432, 443, 443, 489, 489]}, "(0, 0, ζ)": {"ζ = 0": [0, 0, 0, 49, 53, 56, 58, 61, 66, 72, 78, 78, 83, 87, 89, 93, 98, 99, 102, 107, 120, 124, 127, 131, 132, 159, 162, 180, 184, 187, 201, 211, 217, 228, 229, 230, 240, 258, 259, 272, 279, 299, 306, 312, 315, 322, 325, 330, 337, 344, 347, 369, 411, 416, 419, 436, 438, 447, 464, 479], "ζ = 1/4*": [17, 21, 38, 42, 49, 49, 56, 65, 66, 71, 77, 79, 81, 88, 90, 94, 99, 100, 105, 110, 116, 118, 131, 135, 139, 156, 166, 176, 184, 191, 203, 212, 212, 220, 232, 233, 242, 253, 256, 268, 283, 298, 309, 310, 314, 322, 323, 334, 336, 343, 345, 358, 415, 416, 428, 437, 438, 446, 466, 477], "ζ = 1/2": [29, 29, 39, 39, 47, 47, 64, 64, 68, 68, 80, 80, 82, 82, 90, 90, 104, 104, 109, 109, 114, 114, 139, 139, 146, 146, 173, 173, 192, 192, 204, 204, 211, 211, 238, 238, 243, 243, 260, 260, 292, 292, 310, 310, 318, 318, 326, 326, 340, 340, 349, 349, 416, 416, 438, 438, 442, 442, 470, 470]}}, "density_of_states": {"bin_width_cm-1": 40, "percent_of_modes": [4, 16, 13, 10, 8, 8, 8, 8, 10, 1, 8, 3, 2], "percent_imaginary": "<0.1"}, "mean_frequency_cm-1": null, "zero_point_energy_meV_per_atom": null, "vibrational_entropy_J_per_K_mol_atoms": null, "isochoric_heat_capacity_J_per_K_mol_atoms": null}, "ground_state": {"method": "r²SCAN", "program": "our DFT code", "energy_above_hull_meV_per_atom": 65, "magnetic_order": "none"}, "notes_on_the_results": {"notes": ["It isn't settled whether any mode is imaginary. The lowest calculated mode is 7i cm⁻¹ at q = (1/2, 0, 0). That mode's stiffness is within the calculation's noise of zero. It has 41% of its kinetic energy on F, 39% on Ag and 20% on Sr. F moves furthest.", "The sums over the modes don't count as values, since they need every mode to be real, which is in doubt. With every imaginary mode taken as a real one of the same size, the sums over the zone give a mean frequency of 211 cm⁻¹, a zero-point energy of 39.3 meV per atom, and at 298 K an entropy of 31.9 and a heat capacity of 22.3 J/(K·mol of atoms). The lowest gap in the spectrum runs from 382 to 393 cm⁻¹."]}, "run_times": {"this_property": ["Our DFT code, r²SCAN single point (20 atoms, 64 k-points): 26 s on 4 vCPUs (Intel Xeon).", "Our DFT code, r²SCAN single point, 144 runs: from 7 s (20 atoms, 64 k-points) to 57 s (40 atoms, 32 k-points) on 16 vCPUs, summing to 49 min.", "Our DFT code, r²SCAN DFPT permittivity and Born charges with their ground state (20 atoms, 60 k-points, further k-points of its own for the field's response): 38 s on 16 vCPUs (AMD EPYC).", "phonopy, phonon spectrum and thermal properties from given force constants (20 atoms): 18 s on 4 vCPUs (Intel Xeon).", "phonopy, phonon density of states from given force constants (20 atoms): 5 s on 4 vCPUs (Intel Xeon).", "phonopy, phonon dispersion from given force constants (20 atoms): 2 s on 4 vCPUs (Intel Xeon).", "Together these used 13 vCPU-hours."]}}